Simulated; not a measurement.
{"formula": "RbInSiO4", "space_group": "P31c", "property": "orbital make-up of the electronic states", "method": {"name": "r²SCAN, with Löwdin's projections of the states", "program": "our DFT code", "known_error": "In our tests on 61 crystals, our DFT code and VASP agreed within 0.05 eV on a centre and 1 point on a share nine times in ten, but another choice of orbitals often changes a share by 10 to 60% of itself, and typically moves a centre by 0.1 eV, or by 0.3 for an early metal's d and 0.7 for a metal's p."}, "notes": ["Our DFT code projects the states on free atoms' orbitals, made orthogonal by Löwdin's method, and our own script averages over energy, so counts and shares are approximate.", "A shell's centre is the mean energy of the middle 80% of its filled states, over all its element's atoms, and its marks are the means around their 10% and 90% points. Its count includes its share of the bonds, so a formally empty shell has one too.", "What a shell has below the lowest energy that is counted, as in the 2s bands of N, O and F, is left out, so its count can be short.", "Energies are from the valence-band top, and states are counted down to −12 eV, or −17 for Rb 4p and In 5s. A shell may have gaps between its marks, so its centre is a mean and needn't be a level. Weight in a distant band can pull a mark far out, and the centre too.", "The shares of the highest filled and the lowest empty state are means over any states that are degenerate with them. Those within 0.3 eV can differ, since a flatter band nearby can outweigh that state.", "These states are calculated without spin–orbit coupling, which would split In 5p and Rb 4p.", "The remaining notes are on the crystal's structure and ground state.", "The gap in r²SCAN is typically 20 to 30% too narrow, by our tests."], "caution": "Some of these results are doubtful; see the notes after them.", "structure": {"cell": {"a": 5.456, "c": 9.342}, "sites": [["Rb", "2a", 0, 0, 0], ["In", "2b", "1/3", "2/3", 0.2041], ["Si", "2b", "1/3", "2/3", 0.8139], ["O", "2b", "1/3", "2/3", 0.9871], ["O", "6c", 0.0504, 0.384, 0.7566]], "relaxed_in": "r²SCAN", "starting_structure": "a calculated one, made by putting other elements into a structure from the Materials Project or the Crystallography Open Database and relaxing it with the learned potential PET-OMat"}, "values": {"filled_shells": {"Rb 4p": {"electrons_per_atom": 6.0, "centre_eV": -8.53, "lower_mark_eV": -8.6, "upper_mark_eV": -8.4}, "In 5s": {"electrons_per_atom": 0.5, "centre_eV": -5.27, "lower_mark_eV": -6.5, "upper_mark_eV": -2.4}, "In 5p": {"electrons_per_atom": 0.8, "centre_eV": -3.12, "lower_mark_eV": -5.8, "upper_mark_eV": -1.2}, "Si 3p": {"electrons_per_atom": 0.9, "centre_eV": -3.29, "lower_mark_eV": -4.9, "upper_mark_eV": -1.7}, "O 2p": {"electrons_per_atom": 5.1, "centre_eV": -1.85, "lower_mark_eV": -4.8, "upper_mark_eV": -0.2}}, "shares_within_0.3_eV_of_the_valence_band_top_percent": {"O 2p": 97, "In 5p": 1, "the rest": 2}, "shares_within_0.3_eV_of_the_conduction_band_bottom_percent": {"In 5s": 22, "O 2p": 12, "In 5p": 2, "the rest": 64}, "shares_of_the_highest_filled_state_percent": {"O 2p": 98, "the rest": 1}, "shares_of_the_lowest_empty_state_percent": {"In 5s": 21, "O 2p": 10, "In 5p": 1, "the rest": 68}}, "ground_state": {"method": "r²SCAN", "program": "our DFT code", "energy_above_hull_meV_per_atom": 51, "magnetic_order": "none"}, "notes_on_the_results": {"notes": ["The highest energy at which Rb 4p holds most of the states is −8.37 eV, and the next band begins 1.45 eV above that.", "The rest of the states lies in shells that aren't named, such as most elements' outer s, or in no orbital, as between the atoms. At the conduction-band bottom it is so large that the named shells are a poor description. Most metals' empty p shells aren't projected on, so their neighbours' counts and shares take in part of that weight."]}, "run_times": {"this_property": ["Our DFT code, r²SCAN single point with density of states (14 atoms, 108 k-points, 864-point k-mesh for the density of states): 15 s on 16 vCPUs (AMD EPYC)."]}}